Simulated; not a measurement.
{"formula": "Pb2CdPtO6", "space_group": "Cmmm", "property": "relaxed structure and formation energy", "method": {"name": "r²SCAN", "program": "dft", "known_error": "On oxides and halides in our tests, it missed measured formation enthalpies by 0.07 eV per atom and volumes by 1% on average. Its competing phases and elements may have used any of our builds. Put on one zero, their energies agreed within 0.13 meV per atom in nine of ten, but about one magnetic run in fifty ended in another state."}, "notes": ["A learned potential took the relaxation's first steps, and DFT finished it. No distortion of lower symmetry was looked for, except any that an order of spins or orbitals brings, so the crystal may be unstable against one.", "The values with spin–orbit coupling rest on a further run, with no atom moved and the spins started along c. All the others leave it out. In our tests on four compounds of Pb, formation energies lay 0.12 eV per atom below measured enthalpies on average without the coupling, and 0.03 below with it.", "The hull is built from a list of measured and predicted phases of these elements, in the same method. Most of those were relaxed by a learned potential and then loosely by DFT, which in a few left the potential's cell as it was.", "In our tests the cohesive energies of 22 transition metals missed by 0.4 eV per atom on average, and a compound carries its elements' errors in proportion.", "Without spin–orbit coupling, which lowers free atoms of Tl, Pb, Bi and Po, the cohesive energy is too high.", "The states at the Fermi level are averaged over about 0.1 eV.", "A label such as O1 counts that element's sites, in the structure's order.", "The formation energy is relative to fcc Pb, hcp Cd, fcc Pt and O₂ molecules.", "Our list of phases has no other structure of this formula, so none was compared.", "Without a U, r²SCAN can turn an insulating oxide or halide with moments into a metal.", "r²SCAN can give a metal moments that are too large, or that the real one lacks, and can choose the wrong order."], "caution": "Some of these results are doubtful; see the notes after them.", "values": {"formation_energy_eV_per_atom": -0.981, "energy_above_hull_meV_per_atom": 62, "cohesive_energy_eV_per_atom": 3.92, "band_gap_eV": 0.0, "states_at_fermi_level_per_eV_per_atom": 0.12, "unenhanced_sommerfeld_coefficient_mJ_per_K2_per_mol_of_atoms": 0.27, "density_g_per_cm3": 9.73, "volume_Å3_per_atom": 13.96, "magnetic_order": "ferromagnetic", "kind_of_order_is_decided_in_this_method": false, "net_moment_μB_per_formula_unit": 0.12, "formation_energy_with_spin_orbit_eV_per_atom": -0.932, "band_gap_with_spin_orbit_eV": 0.0, "states_at_fermi_level_with_spin_orbit_per_eV_per_atom": 0.14, "dimensions_of_bonding": 3, "is_polar": false, "nearest_neighbours_Å": {"Pt–O": 1.98, "Pb–O": 2.2, "Cd–O": 2.33}, "neighbours": {"Pb": "6 O (2 at 2.20 and 4 at 2.22 Å) [PbO₆ octahedron, angles 78 to 102°]", "Cd": "8 O (4 at 2.33 and 4 at 2.70 Å) [distorted CdO₈ cube]", "Pt": "4 O at 1.98 Å [PtO₄ square, angles 83 to 97°]", "O1": "2 Pb at 2.20 Å and 2 Cd at 2.33 Å", "O2": "1 Pt at 1.98 Å, 2 Pb at 2.22 Å and 1 Cd at 2.70 Å"}, "shortest_distances_of_other_pairs_Å": {"Pb–Pb": 3.44, "Cd–Cd": 3.44, "Pt–Pt": 3.44, "Pb–Cd": 3.69, "Pb–Pt": 3.69, "Cd–Pt": 3.83}, "lowest_mixture_of_other_formulas": [{"formula": "Pb4Pt4O13", "space_group": "F-43m", "share_of_atoms": 0.525, "formation_energy_eV_per_atom": -0.937, "structure_is_from": "our own calculations"}, {"formula": "PbCd2O4", "space_group": "Pbam", "share_of_atoms": 0.263, "formation_energy_eV_per_atom": -1.175, "structure_is_from": "the Materials Project"}, {"formula": "PbCdO3", "space_group": "R-3", "share_of_atoms": 0.125, "formation_energy_eV_per_atom": -1.124, "structure_is_by_analogy": true}, {"formula": "Pb3O4", "space_group": "P4_2/mbc", "share_of_atoms": 0.087, "formation_energy_eV_per_atom": -1.166, "structure_is_from": "the Materials Project"}], "energy_above_that_mixture_meV_per_atom": 62}, "structure": {"cell": {"a": 7.663, "b": 10.596, "c": 3.439}, "sites": [["Pb", "4e", 0.25, 0.25, 0], ["Cd", "2c", 0.5, 0, 0.5], ["Pt", "2d", 0, 0, 0.5], ["O", "4i", 0, 0.3519, 0], ["O", "8q", 0.1931, 0.1244, 0.5]], "relaxed_in": "r²SCAN", "before_relaxation": {"source": "a calculated one, made by putting other elements into a structure from the Materials Project or the Crystallography Open Database and relaxing it with the learned potential PET-OMat", "space_group": "Cmmm", "cell": {"a": 7.762, "b": 10.728, "c": 3.531}, "sites": [["Pb", "4e", 0.25, 0.25, 0], ["Cd", "2c", 0.5, 0, 0.5], ["Pt", "2d", 0, 0, 0.5], ["O", "4i", 0, 0.3551, 0], ["O", "8q", 0.188, 0.1243, 0.5]]}}, "notes_on_the_results": {"notes": ["Through its 6 O, Pb shares edges with 2 Pb and 4 Cd, and corners with 2 Pb (Pb–O–Pb 121°) and 4 Pt. Through its 8 O, Cd shares edges with 8 Pb, 2 Cd and 2 Pt. Through its 4 O, Pt shares edges with 2 Cd, and corners with 8 Pb.", "The magnetic order is undecided, since the lowest states are too close to rank with confidence.", "It has no gap, as the valence and conduction bands overlap, by at least 0.52 eV.", "With spin–orbit coupling it has no gap, as the valence and conduction bands, of both spins together, overlap by at least 0.27 eV. Without it there is none, as they overlap by at least 0.52 eV. The two overlaps come from different k-points, so a change in them needn't all be the coupling's."]}, "run_times": {"relaxation_and_ground_state": ["r²SCAN single point, 8 runs: from 9 s (10 atoms, 144 k-points, light settings) to 24 s (10 atoms, 660 k-points) on 4 vCPUs (Intel Xeon), summing to 2.5 min.", "r²SCAN single point, 2 runs (spin-polarised): 7 s (20 atoms, 80 k-points, light settings) and 8 s (10 atoms, 660 k-points) on 16 vCPUs (AMD EPYC).", "r²SCAN relaxation (10 atoms, 288 k-points, spin-polarised, 6 steps): 19 s on 16 vCPUs (Intel Xeon).", "r²SCAN single point with band energies, 4 runs (10 atoms, 660 k-points, spin-polarised): from 8 s (bands at 10 k-points) to 53 s (bands at 894 k-points) on 16 vCPUs, summing to 1.9 min.", "r²SCAN single point with density of states (10 atoms, 150 k-points, 1,200-point k-mesh for the density of states, spin-polarised): 10 s on 16 vCPUs (AMD EPYC).", "r²SCAN+SOC single point with density of states (10 atoms, 150 k-points, 1,200-point k-mesh for the density of states): 34 s on 16 vCPUs (AMD EPYC).", "r²SCAN+SOC single point with band energies (10 atoms, 150 k-points, bands at 15 k-points): 8 s on 16 vCPUs (AMD EPYC).", "Together these used 63 vCPU-minutes."]}}